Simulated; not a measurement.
{"formula": "Dy3NiAlS7", "space_group": "P6_3", "property": "electric field gradients and quadrupole couplings", "method": {"name": "r²SCAN", "program": "our DFT code", "known_error": "In our tests on 74 crystals, none a known magnet or with a U, 83 quadrupole couplings lay typically 10% from the measured ones, but small ones can be far off, and in four salts with nearly degenerate d orbitals Fe's Mössbauer splittings were mostly 1.6 to 3 times too large."}, "notes": ["The gradients are for atoms at rest. Vzz is the tensor's principal value of largest size. A coupling is the size of eQVzz/h, for the isotope's tabulated quadrupole moment Q (Stone, IAEA, INDC(NDS)-0833, 2021). A site's number counts its element's sites in the structure's order.", "The gradient at Ni is less sure than the known error says. In our repeats of gradients over 0.3 × 10²¹ V/m² that passed our other checks, our DFT code's and VASP's sizes differed by over a quarter at 17 of 48 sites of Ni and 12 of 44 of Ir, against 4% of all others.", "The gradients are those of the magnetic state, whose order, uneven filling of the orbitals or slight distortion can give a site a gradient or an asymmetry that the structure's symmetry forbids. Where it makes a site's atoms differ, the largest is given. An NQR line leaves out the hyperfine field of that order, which would split it.", "Any hyperfine field from the 4f moments of Dy is left out.", "The remaining notes are on the crystal's structure and ground state.", "Dy is calculated as trivalent, with its 4f electrons held in the core, so their moment and levels are left out. Its PAW file is pslibrary's, regenerated with an added f projector that was set by agreement with VASP.", "r²SCAN can choose the wrong magnetic order, or give one to a crystal that really has none."], "caution": "The crystal's structure or ground state is in some doubt; see the notes after the results.", "structure": {"cell": {"a": 9.545, "c": 6.142}, "sites": [["Dy", "6c", 0.156, 0.3768, 0], ["Ni", "2a", 0, 0, 0.3336], ["Al", "2b", "1/3", "2/3", 0.4254], ["S", "2b", "1/3", "2/3", 0.788], ["S", "6c", 0.0897, 0.5679, 0.2713], ["S", "6c", 0.101, 0.2322, 0.594]], "relaxed_in": "r²SCAN", "starting_structure": "a calculated one from the Materials Project"}, "values": {"sites": {"Dy": {"Vzz_1e21_V_per_m2": null}, "Ni": {"Vzz_1e21_V_per_m2": 1.1, "asymmetry": 0.0, "isotope": "61Ni", "quadrupole_coupling_size_MHz": 4.31, "highest_NQR_line_MHz": 2.15}, "Al": {"Vzz_1e21_V_per_m2": -0.189, "asymmetry": 0.0, "Vzz_axis": "along c (towards a neighbouring S)", "isotope": "27Al", "quadrupole_coupling_size_MHz": 0.669, "highest_NQR_line_MHz": 0.201}, "S1": {"Vzz_1e21_V_per_m2": 4.48, "asymmetry": 0.0, "isotope": "33S", "quadrupole_coupling_size_MHz": 7.52, "highest_NQR_line_MHz": 3.76}, "S2": {"Vzz_1e21_V_per_m2": 2.02, "asymmetry": 0.4, "isotope": "33S", "quadrupole_coupling_size_MHz": 3.39, "highest_NQR_line_MHz": 1.74}, "S3": {"Vzz_1e21_V_per_m2": -3.72, "asymmetry": 0.22, "isotope": "33S", "quadrupole_coupling_size_MHz": 6.25, "highest_NQR_line_MHz": 3.15}}}, "ground_state": {"method": "r²SCAN", "program": "our DFT code", "energy_above_hull_meV_per_atom": 1, "magnetic_order_without_4f_moments": "antiferromagnetic"}, "notes_on_the_results": {"notes": ["In 10²¹ V/m², Vzz comes out as −11.8 (asymmetry 0.26) at Dy. That isn't given as a value, since the 4f electrons are frozen as a round shell, which leaves out their own gradient.", "By Löwdin's projections, Al's p orbital along the axis of Vzz holds 0.57 electrons, and the two across it 0.54 each on average. These counts move charge from anions to cations, so they compare only between sites with like neighbours, and to about 0.03 electron. In our tests an imbalance of under 0.2 electron followed the gradient poorly.", "The remaining notes are on the crystal's structure and ground state.", "Without a U, the gap in r²SCAN of a compound with moments on an open d shell can be several times too narrow."]}, "run_times": {"this_property": ["Our DFT code, r²SCAN single point with electric field gradients (24 atoms, 96 k-points, spin-polarised): 44 s on 16 vCPUs (AMD EPYC).", "Our DFT code, r²SCAN single point (24 atoms, 96 k-points, spin-polarised): 51 s on 16 vCPUs (AMD EPYC).", "Together these used 25 vCPU-minutes."]}}